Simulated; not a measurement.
{"formula": "La5Rh2Sb", "space_group": "I4/mcm", "property": "electric field gradients and quadrupole couplings", "method": {"name": "r²SCAN", "program": "dft", "known_error": "In our tests on 74 crystals, none a known magnet or with a U, 83 quadrupole couplings lay typically 10% from the measured ones, but small ones can be far off, and in four salts with nearly degenerate d orbitals Fe's Mössbauer splittings were mostly 1.6 to 3 times too large."}, "notes": ["The gradients are for atoms at rest. Vzz is the tensor's principal value of largest size. A coupling is the size of eQVzz/h, for the isotope's tabulated quadrupole moment Q (Stone, IAEA, INDC(NDS)-0833, 2021). A site's number counts its element's sites in the structure's order.", "Spin–orbit coupling is left out, which can move the gradients at and beside Sb. In our tests it moved some heavy elements' by next to nothing, and Bi's in Bi₂Se₃ by over half.", "The gradients are those of the magnetic state, whose order, uneven filling of the orbitals or slight distortion can give a site a gradient or an asymmetry that the structure's symmetry forbids. Where it makes a site's atoms differ, the largest is given. An NQR line leaves out the hyperfine field of that order, which would split it."], "caution": "Some of these results are doubtful; see the notes after them.", "structure": {"cell": {"a": 8.168, "c": 13.892}, "sites": [["La", "4c", 0, 0, 0], ["La", "16l", 0.1579, 0.6579, 0.1353], ["Rh", "8h", 0.3559, 0.8559, 0], ["Sb", "4a", 0, 0, 0.25]], "relaxed_in": "r²SCAN", "starting_structure": "a calculated one, made by putting other elements into a structure from the Materials Project or the Crystallography Open Database and relaxing it with the learned potential PET-OMat"}, "values": {"sites": {"La1": {"Vzz_1e21_V_per_m2": -0.3, "asymmetry": 0.0, "isotope": "139La", "quadrupole_coupling_size_MHz": 1.49, "highest_NQR_line_MHz": 0.32}, "La2": {"Vzz_1e21_V_per_m2": 6.11, "asymmetry": 0.37, "isotope": "139La", "quadrupole_coupling_size_MHz": 30.4, "highest_NQR_line_MHz": 6.43}, "Rh": {"Vzz_1e21_V_per_m2": -1.74, "asymmetry": 0.3}, "Sb": {"Vzz_1e21_V_per_m2": -1.19, "asymmetry": 0.0, "Vzz_axis": "along c (towards a neighbouring La)", "isotope": "121Sb", "quadrupole_coupling_size_MHz": 15.6, "highest_NQR_line_MHz": 4.67}}}, "ground_state": {"method": "r²SCAN", "program": "dft", "energy_above_hull_meV_per_atom": 34, "magnetic_order": "ferromagnetic", "kind_of_order_is_decided_in_this_method": false}, "notes_on_the_results": {"notes": ["By Löwdin's projections, Sb's p orbital along the axis of Vzz holds 1.27 electrons, and the two across it 1.28 each on average. These counts move charge from anions to cations, so they compare only between sites with like neighbours, and to about 0.03 electron. In our tests an imbalance of under 0.2 electron followed the gradient poorly.", "At La1, La2 and Rh, a coarser mesh of k-points may change the gradient by up to a quarter, or by 0.04 × 10²¹ V/m² where it is small.", "The remaining notes are on the crystal's structure and ground state.", "The magnetic order is undecided, since the lowest states are too close to rank with confidence. DFT often gives a metal weak moments that the real one lacks, so this one's may not be real."]}, "run_times": {"this_property": ["r²SCAN single point with electric field gradients, 2 runs (16 atoms, spin-polarised): 38 s (200 k-points) and 92 s (432 k-points) on 16 vCPUs (AMD EPYC).", "r²SCAN single point (16 atoms, 200 k-points, spin-polarised): 64 s on 16 vCPUs (AMD EPYC).", "Together these used 52 vCPU-minutes."]}}